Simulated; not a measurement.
{"film": "amorphous In–Ga–Zn oxide (In:Ga:Zn = 10:1:1)", "defect": "an oxygen vacancy", "method": "Plane-wave PAW DFT in VASP 6.6.1, with the potentials In_d, Ga_d_GW, Zn, O and H, at 450 eV, in a periodic amorphous cell of about 72 metal atoms, made self-consistent at the one k-point (¼, ¼, ¼). Each run begins with a rough one in PBEsol, which in a charged cell gives a BRMIX warning, as it starts from neutral atoms. Every run is a single point at a structure that r²SCAN relaxed in our DFT code, in a cell that a learned potential had quenched. A defect's structure is a minimum from a search about one site. It needn't be the lowest there, nor its charge the stable one. The cell has one defect for about 100 O, and a uniform background cancels any charge. Its O are matched to the perfect film's by the least movement, which also names any vacant site, and a distance from the defect is from the nearest of that site and its H. The O K edge is the absorption of X-rays by one O's 1s electron, in the dipole approximation, as the mean of three polarisations. The cell is made self-consistent, without spin, with a whole 1s electron or half of one taken from that O and from the cell, in the meta-GGA r²SCAN or LAK. With that density held, the empty levels are found at four special k-points. A line's energy is its level, plus the cost in total energy of the whole hole in the same functional, plus one constant for each method, which puts crystalline ZnO's highest peak at 537.6 eV, the median of seven published spectra, which span 1.1 eV. Lines are Gaussians, 1 eV wide at half height, and there are no vibrations or excitations of a second electron. Everything is for 528 to 548 eV. The edge is where the cross-section first reaches 0.25 Mb, the mean energy is weighted by it, and a peak is a maximum that stands out by 3% of the highest. An initial-state shift is the depth of r²SCAN's 1s level with no hole, less the mean in the perfect cell. For that, the levels of the half of the atoms that lie furthest from the defect are aligned with the perfect cell's. The O is the hydroxyl's, or at a vacancy the one within 4 Å whose level the vacancy changes most, up or down. It's compared with the O at the same site of the perfect film. A film's spectrum would be the mean over all its O. The initial-state shifts aren't corrected for the charged defect's periodic images or background. In, Ga and Zn count as bonded to O within 2.65, 2.35 and 2.5 Å, and to H within 2.45, 2.2 and 2.25, and H to O within 1.3.", "film's_making": "The film is modelled by 7 cubic, periodic and stoichiometric cells of 177 atoms, with no surface and no hydrogen of their own. A learned potential cooled each from a melt, at 30 K/ps from 1,900 to 700 K, at no pressure. Most compositions were cooled more slowly, but those like this one then tend to crystallise. 1 more of this film's cells was dropped for beginning to crystallise. r²SCAN relaxed the cells to zero pressure, though a cube keeps a shear stress of about 1 GPa, and aged them: it put a vacancy (neutral, and +2) or a proton at each O, or a hydride beside each metal atom, relaxed, undid that and relaxed again, and kept any form that was over 0.04 eV lower with no O–O or metal–metal bond. A wider search can still find lower ones. A sputtered or ALD film isn't made so, and its structure may differ.", "known_errors": "At three sites in r²SCAN with a whole hole, a 3×3×3 mesh in place of the four k-points changed the cross-section by 1% on average, and moved the edge and peaks by at most 0.1 eV, though a faint peak can come or go. No larger cell was tried, and no second code has repeated a spectrum.", "lab_check": "Six measured peaks of crystalline β-Ga₂O₃, In₂O₃ and Mg(OH)₂ were compared with our nearest ones. On the scale that we had fixed beforehand, from the highest peaks of ZnO and MgO, r²SCAN's with a whole hole were 1.0 eV off on average, or 30% of the peaks' spacing, which misses our bar of 15%. That matched different peaks of MgO, so after seeing the spectra we set the scale here on ZnO alone. On it the miss is 0.5 eV (15%) with a whole hole in either functional, which is no fresh test. Half a hole does as well on the oxides, but gives no separate first peak in the hydroxide. The heights weren't checked, and we found no measured spectrum of a film like these or of a defect.", "series": "O K edges: oxygen vacancies in amorphous In–Ga–Zn oxide (In:Ga:Zn = 10:1:1)", "cell": {"name": "cell 3, site 85, from a later search", "atoms_with_no_defect": "In60 Ga6 Zn6 O105", "side_Å": 13.24, "film's_density_g/cm³": 6.57}, "charge": "+2", "metals_about_the_vacant_site_in_the_perfect_film": "In4", "atoms_within_4_Å_of_the_defect_or_described_below,_by_their_numbers_in_this_cell,_xyz_in_Å": "the vacant site: 0.00 0.00 0.00; O 168: -0.65 1.31 0.73; O 111: 1.70 -0.40 0.31; In 28: 1.12 1.57 -0.63; In 14: 0.74 -1.93 -0.65; In 22: 0.70 0.22 2.17; In 5: -2.22 0.61 -0.38; O 105: -0.21 0.92 -2.18; O 103: -0.43 -1.67 2.19; O 115: -1.13 -2.61 -0.59; O 82: 1.62 2.11 1.65; O 93: -2.99 -1.10 0.69; O 152: 1.71 -1.56 -2.43; Ga 62: -1.83 -2.64 1.24; O 79: 3.08 1.36 -1.34; In 23: -0.18 3.33 1.53; O 175: -3.10 -0.16 -2.03; Zn 67: 3.73 0.00 0.14; O 94: 0.78 3.73 -0.52; In 3: 0.42 -0.57 -3.79", "about_this_form": ["The perfect film here is a lower form of the cell, to which the search for this defect led."], "O": "atom 111", "is": "the most changed O within 4 Å", "neighbours_(and_how_many_O_each_metal_has)": "In at 2.05 Å (4 O), Zn at 2.08 Å (5 O), In at 2.20 Å (6 O), In at 2.26 Å (6 O)", "from_the_defect_Å": 1.77, "in_the_perfect_film": "Zn at 1.92 Å (4 O), In at 2.06 Å (5 O), In at 2.14 Å (6 O)", "moved_from_there_Å": 1.29, "initial-state_shift_in_r²SCAN_eV": 0.3, "of_which_the_change_from_the_perfect_film_eV": 0.75, "absorption_in_the_perfect_film": {"cross-section_in_Mb_at_every_0.5_eV_from_528_eV": {"r²SCAN, whole hole": "0.00 0.00 0.00 0.01 0.02 0.06 0.11 0.20 0.35 0.54 0.72 0.84 0.79 0.71 0.70 0.68 0.76 0.82 0.80 0.79 0.83 0.82 0.77 0.73 0.64 0.51 0.40 0.34 0.30 0.27 0.25 0.25 0.31 0.36 0.40 0.40 0.39 0.39 0.38 0.36 0.35", "r²SCAN, half a hole": "0.00 0.00 0.01 0.02 0.05 0.10 0.16 0.25 0.38 0.54 0.71 0.80 0.75 0.74 0.74 0.78 0.87 0.90 0.87 0.90 0.98 0.99 1.00 1.02 0.89 0.68 0.55 0.46 0.39 0.33 0.31 0.34 0.38 0.43 0.44 0.44 0.45 0.44 0.42 0.40 0.39", "LAK, whole hole": "0.00 0.00 0.00 0.01 0.02 0.06 0.11 0.21 0.36 0.54 0.70 0.81 0.75 0.68 0.68 0.68 0.75 0.80 0.76 0.74 0.79 0.79 0.75 0.71 0.62 0.50 0.39 0.33 0.29 0.27 0.25 0.25 0.31 0.36 0.39 0.40 0.38 0.39 0.38 0.36 0.34"}, "peaks_in_eV_(and_Mb)": {"r²SCAN, whole hole": "533.6 (0.84), 536.5 (0.82), 538.2 (0.84), 545.3 (0.41)", "r²SCAN, half a hole": "533.5 (0.80), 539.3 (1.02), 546.2 (0.45)", "LAK, whole hole": "533.6 (0.81), 536.4 (0.80), 538.3 (0.80), 545.3 (0.40)"}, "edge_eV": {"r²SCAN, whole hole": 531.68, "r²SCAN, half a hole": 531.5, "LAK, whole hole": 531.66}, "mean_energy_eV": {"r²SCAN, whole hole": 538.49, "r²SCAN, half a hole": 538.66, "LAK, whole hole": 538.5}}, "absorption_with_the_defect": {"cross-section_in_Mb_at_every_0.5_eV_from_528_eV": {"r²SCAN, whole hole": "0.00 0.00 0.00 0.00 0.02 0.06 0.16 0.29 0.43 0.57 0.73 0.88 0.89 0.74 0.66 0.68 0.70 0.72 0.78 0.87 0.85 0.75 0.67 0.60 0.56 0.56 0.53 0.47 0.39 0.32 0.28 0.28 0.30 0.29 0.28 0.29 0.30 0.32 0.36 0.37 0.33", "r²SCAN, half a hole": "0.00 0.00 0.00 0.01 0.04 0.10 0.19 0.33 0.48 0.65 0.81 0.92 0.86 0.73 0.72 0.78 0.79 0.79 0.92 1.06 1.02 0.95 0.86 0.76 0.76 0.75 0.69 0.59 0.49 0.41 0.37 0.37 0.35 0.33 0.34 0.33 0.34 0.39 0.41 0.38 0.35", "LAK, whole hole": "0.00 0.00 0.00 0.00 0.02 0.08 0.18 0.31 0.43 0.55 0.70 0.85 0.86 0.72 0.64 0.67 0.69 0.71 0.76 0.84 0.81 0.71 0.64 0.57 0.54 0.53 0.51 0.46 0.39 0.32 0.27 0.27 0.30 0.29 0.28 0.29 0.30 0.32 0.35 0.35 0.32"}, "peaks_in_eV_(and_Mb)": {"r²SCAN, whole hole": "533.8 (0.91), 537.7 (0.88), 544.0 (0.30), 547.3 (0.37)", "r²SCAN, half a hole": "533.6 (0.92), 537.6 (1.07), 546.9 (0.41)", "LAK, whole hole": "533.8 (0.88), 537.6 (0.85), 547.3 (0.36)"}, "edge_eV": {"r²SCAN, whole hole": 531.35, "r²SCAN, half a hole": 531.22, "LAK, whole hole": 531.27}, "mean_energy_eV": {"r²SCAN, whole hole": 538.26, "r²SCAN, half a hole": 538.4, "LAK, whole hole": 538.24}}, "change_from_the_perfect_film_eV": {"edge": {"r²SCAN, whole hole": -0.33, "r²SCAN, half a hole": -0.28, "LAK, whole hole": -0.39}, "mean energy": {"r²SCAN, whole hole": -0.24, "r²SCAN, half a hole": -0.27, "LAK, whole hole": -0.26}}, "run_times": ["r²SCAN ground state, with core levels and field gradients, in VASP, 2 runs (176 to 177 atoms): 637 to 953 s each on 16 vCPUs (AMD EPYC, Intel Xeon).", "r²SCAN single point with a core hole, and its absorption at that density, in VASP, 2 runs (176 to 177 atoms): 2,964 to 3,776 s each on 16 vCPUs (AMD EPYC, Intel Xeon).", "r²SCAN single point with half a core hole, and its absorption at that density, in VASP, 2 runs (176 to 177 atoms): 3,023 to 3,641 s each on 16 vCPUs (AMD EPYC).", "LAK single point with a core hole, and its absorption at that density, in VASP, 2 runs (176 to 177 atoms): 3,255 to 3,789 s each on 16 vCPUs (AMD EPYC, Intel Xeon).", "LAK ground state, with core levels and field gradients, in VASP, 2 runs (176 to 177 atoms): 546 to 1,011 s each on 16 vCPUs (AMD EPYC, Intel Xeon)."]}